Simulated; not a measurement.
{"formula": "TaVO4", "space_group": "P2/c", "property": "refractive index and optical absorption", "method": {"name": "r²SCAN+U by independent particles, moved to HSE06's gap, without excitons, local fields, phonons or spin–orbit coupling", "program": "dft", "known_error": "We have no test on magnets, and in our tests on 54 other crystals with direct gaps over 1.2 eV, it missed the refractive index measured below the gap by 3% on average."}, "notes": ["In a magnet one shift for all transitions is crude, and those within an ion's own shell, which colour many such crystals, are missing.", "The onsets share the error of HSE06's gap. In our tests on seven magnetic oxides of Ti or V, HSE06's gap was 0.9 to 2.2 eV wider than the measured one.", "The remaining notes are on the crystal's structure and ground state.", "In our tests on oxides, the gap in r²SCAN with a U missed measured ones by 0.5 eV on average, and was about as often too wide as too narrow.", "r²SCAN+U can choose the wrong magnetic order, or give one to a crystal that really has none."], "structure": {"cell": {"a": 4.642, "b": 5.591, "c": 5.062, "beta": 91.29}, "sites": [["Ta", "2e", 0, 0.1758, 0.25], ["V", "2f", 0.5, 0.6532, 0.25], ["O", "4g", 0.224, 0.1158, 0.5813], ["O", "4g", 0.2688, 0.3832, 0.091]], "relaxed_in": "r²SCAN+U (U = 1 eV on V)", "starting_structure": "a calculated one from the Alexandria database"}, "values": {"refractive_index_at_long_wavelengths": 2.19, "electronic_permittivity": 4.81, "refractive_index_at_589_nm": 2.26, "refractive_index_at_589_nm_by_polarisation": {"along b": 2.23, "at 25° from c": 2.24, "at 26° from a": 2.31}, "birefringence_at_long_wavelengths": 0.067, "birefringence_at_589_nm": 0.084, "abbe_number": 23, "onset_of_direct_absorption_at_1_per_μm_eV": 3.13, "onset_above_band_gap_eV": 0.12, "onset_of_direct_absorption_at_10_per_μm_eV": 4.75, "direct_absorption_at_589_nm_per_μm": 0, "efficiency_of_an_ideal_solar_cell_0.5_μm_thick_by_direct_absorption_percent": 2.6}, "ground_state": {"method": "r²SCAN+U", "program": "dft", "energy_above_hull_meV_per_atom": 0, "magnetic_order": "antiferromagnetic"}, "notes_on_the_results": {"notes": ["Every transition is moved up by 1.48 eV, which makes the least direct gap 3.06 eV, as in HSE06. The band gap in HSE06 is 3.02 eV, and without phonons nothing is absorbed between the two.", "The transition across r²SCAN+U's least direct gap is forbidden or nearly so: its Kane energy 2|p|²/m is under 0.01 eV. The first transition at that point whose mean Kane energy is 1 eV or more lies 2.58 eV higher.", "The polarisations' onsets lie close together: their spread, from where one reaches 1 per μm to where all do, is 0.06 eV.", "Up to 10 eV, the mean ε₂, smoothed, has peaks of 0.61 at 3.3 eV, 2.8 at 5.2 eV and 6.3 at 7.9 eV.", "Sunlight (AM1.5G) offers 1.8 mA/cm² above the band gap of 3.02 eV, of which a film 500 nm thick on a mirror, with no reflection at its front, absorbs 1.1. With only the radiative loss of a perfect absorber with that gap, a film's efficiency would be 2.6%."]}, "run_times": {"this_property": ["HSE06 single point with band energies (24 atoms, 36 k-points, bands at 10 k-points, spin-polarised): 68 s on 16 vCPUs (AMD EPYC).", "r²SCAN+U single point with independent-particle optics, 2 runs (24 atoms, 150 k-points, spin-polarised): 55 s (1 k-point for the optics, 73 empty bands) and 16 min (102 empty bands) on 16 vCPUs (AMD EPYC).", "Together these used 4.7 vCPU-hours."]}}